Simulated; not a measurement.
{"formula": "Na2SO4", "space_group": "Fddd", "property": "the electronic and static permittivities, Born charges and optical vibrations at Γ", "method": {"name": "the dielectric response, starting from the crystal as relaxed in PBEsol", "program": "our DFT code", "run_in": "PBEsol", "as_run": ["Our DFT code calculated the response to a field and the vibrations at Γ by perturbation theory in PBEsol, for the relaxed crystal."], "by_quantity": ["birefringence: PBEsol, of the electrons alone, at long wavelengths; in size", "refractive index: PBEsol, of the electrons alone, at long wavelengths"], "in_general": "Perturbation theory gives the electronic permittivity and, except in most magnets, the Born charges. Where it can't take the ground state's functional, another stands in. Harmonic vibrations give the ions' part. Against measurements, r²SCAN's electronic permittivity was typically 5% off (HSE06's 2%), at worst 31% high or 66% low, and the top frequency 3%. Across 120 crystals, r²SCAN's static permittivity was typically 4% off below 20, and 21% above. Our DFT code gives the electrons' response and force constants. A repeat uses VASP. Our own scripts take slopes where runs give only forces or Berry phases, impose symmetry and sum rules, find the modes, and apply Gonze and Lee's formulas."}, "notes": ["Our DFT code calculated the response to a field and the vibrations at Γ by perturbation theory in PBEsol, for the relaxed crystal."], "structure": {"origin_choice": 2, "cell": {"a": 5.879, "b": 9.804, "c": 12.322}, "sites": [["Na", "16f", 0.125, 0.4396, 0.125], ["S", "8a", 0.125, 0.125, 0.125], ["O", "32h", 0.0215, 0.2851, 0.4434]], "relaxed_in": "PBEsol", "starting_structure": "a measured one from the Crystallography Open Database"}, "values": {"electronic_permittivity": 2.28, "static_permittivity": 5.8, "refractive_index": 1.51, "birefringence": 0.016, "lowest_optical_vibration_at_Γ_in_cm⁻¹": 83, "highest_vibration_at_Γ_without_the_longitudinal_shift_in_cm⁻¹": 1122, "highest_vibration_at_Γ_with_the_longitudinal_shift_in_cm⁻¹": 1173}, "notes_on_the_results": {"notes": ["Electronic permittivity ε∞, with the ions held: 2.26 along a, 2.31 along b and 2.28 along c, with a mean of 2.28. Well below the gap and above the vibrations, the mean gives a refractive index of 1.510, and the birefringence is 0.016.", "Born charges in e, as means over directions: Na +1.12, S +3.14, O −1.34 (principal values −2.10, −1.01 and −0.92).", "Static permittivity, with the ions free and the cell held: 6.11 along a, 7.08 along b and 4.35 along c, with a mean of 5.85. Of the 3.57 that the ions add to the mean, 1.07 comes from the vibration at 166 cm⁻¹ (kinetic energy 64% Na and 27% O), 0.77 from that at 141 cm⁻¹ (64% O and 33% Na) and 0.67 from that at 175 cm⁻¹ (61% O and 35% Na). The polar vibrations' mean frequency, weighted by what each adds and taken over inverse squares, is 178 cm⁻¹.", "Optical vibrations at Γ, without the longitudinal shift, run from 83 to 1122 cm⁻¹, and number 39. The lowest one's kinetic energy is 44% Na, 43% O and 13% S, and the highest one's 55% O and 45% S. With the field that a long polar wave brings, the highest frequency in any direction is 1173 cm⁻¹."]}, "run_times": {"this_calculation": ["Our DFT code, PBEsol DFPT Γ-point phonons, permittivity and Born charges with their ground state (14 atoms, 63 k-points): 2.2 min on 16 vCPUs (Intel Xeon)."]}}